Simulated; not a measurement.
{"formula": "AgNiAuF6", "space_group": "P-31c", "property": "refractive index and optical absorption", "method": {"name": "r²SCAN+U by independent particles, moved to HSE06's gap, without excitons, local fields, phonons or spin–orbit coupling", "program": "dft", "known_error": "We have no test on magnets, and in our tests on 54 other crystals with direct gaps over 1.2 eV, it missed the refractive index measured below the gap by 3% on average."}, "notes": ["Spin–orbit coupling, which is left out, narrows the band gap by an estimated 0.06 eV, and may move the onsets by as much.", "The onsets share the error of HSE06's gap. In our tests on 44 magnetic insulators of 3d metals, HSE06 missed the measured gap, mostly an edge of absorption, by 0.7 eV on average, and was usually too wide.", "Coordinates of k are in the reciprocal axes of the conventional cell.", "The remaining notes are on the crystal's structure and ground state.", "r²SCAN+U can choose the wrong magnetic order, or give one to a crystal that really has none."], "caution": "Some of these results are doubtful; see the notes after them.", "values": {"refractive_index_at_long_wavelengths": 2.24, "electronic_permittivity": 5.02, "refractive_index_at_589_nm": 0.59, "refractive_index_at_589_nm_by_polarisation": {"across c": 0.86, "along c": 0.16}, "birefringence_at_long_wavelengths": 0.015, "birefringence_at_589_nm": 0.702, "abbe_number": null, "onset_of_direct_absorption_at_1_per_μm_eV": 1.61, "onset_above_band_gap_eV": 0.0, "onset_of_direct_absorption_at_10_per_μm_eV": 1.66, "direct_absorption_at_589_nm_per_μm": 53, "efficiency_of_an_ideal_solar_cell_0.5_μm_thick_by_direct_absorption_percent": 30.2}, "structure": {"cell": {"a": 5.483, "c": 9.838}, "sites": [["Ag", "2b", 0, 0, 0], ["Ni", "2c", "1/3", "2/3", 0.25], ["Au", "2d", "2/3", "1/3", 0.25], ["F", "12i", 0.0188, 0.3633, 0.1394]], "relaxed_in": "r²SCAN+U (U = 2.4 eV on Ni)", "starting_structure": "a calculated one from the Alexandria database"}, "ground_state": {"method": "r²SCAN+U", "program": "dft", "energy_above_hull_meV_per_atom": 162, "magnetic_order": "antiferromagnetic"}, "notes_on_the_results": {"notes": ["Every transition is moved up by 0.97 eV, which makes the least direct gap 1.60 eV, as in HSE06. That is also its band gap.", "The transition across r²SCAN+U's least direct gap, at a point near k = (0.33, 0.33, 0.29), is weak: its Kane energy 2|p|²/m is 0.03 eV, as a mean over polarisations (0.04 across c and 0.00 along c). No transition at that point up to 3.0 eV higher has a mean Kane energy of 1 eV. But absorption is strong just above that gap, so the transition across the least direct gap doesn't describe the edge.", "The polarisations' onsets lie close together: their spread, from where one reaches 1 per μm to where all do, is 0.05 eV.", "Up to 9 eV, the mean ε₂, smoothed by 0.1 eV, has peaks of 15 at 1.9 eV, 1.4 at 2.8 eV, 0.95 at 3.3 eV and 3.6 at 5.6 eV.", "Light of 589 nm lies above the direct gap, so the index there is the real part of a complex one, which we haven't tested and which can change fast with the wavelength. The mean index doesn't rise from 656 nm to 486, where it is 3.44 and 1.24, so it has no Abbe number.", "Sunlight (AM1.5G) offers 25.4 mA/cm² above the band gap of 1.60 eV, of which a film 500 nm thick on a mirror, with no reflection at its front, absorbs 25.2. With only the radiative loss of a perfect absorber with that gap, a film's efficiency would be 30.2%. That is as uncertain as the absorption near the edge.", "The shift exceeds the gap that it corrects, so the strength of the absorption near the edge is uncertain. Where that absorption is strong, the index is uncertain too, even at long wavelengths. In a magnet one shift for all transitions is crude, and those within an ion's own shell, which colour many such crystals, are missing. If p, d or f levels of Au form a band edge, spin–orbit coupling mixes them, which can brighten a weak or forbidden transition, though not one that parity forbids.", "The remaining notes are on the crystal's structure and ground state.", "The crystal has moments on Au, which has no U, and in our tests on such compounds the gap in r²SCAN+U was typically a third of HSE06's."]}, "run_times": {"this_property": ["HSE06 single point with band energies (18 atoms, 48 k-points, bands at 6 k-points, spin-polarised): 2.3 min on 16 vCPUs (AMD EPYC).", "r²SCAN+U single point with independent-particle optics (18 atoms, 196 k-points, 163 bands, k·p interpolation between the k-points, spin-polarised): 65 s on 16 vCPUs (AMD EPYC).", "r²SCAN+U single point with independent-particle optics (18 atoms, 196 k-points, 1 k-point for the optics, 34 empty bands, spin-polarised): 52 s on 16 vCPUs (AMD EPYC).", "Together these used 68 vCPU-minutes."]}}